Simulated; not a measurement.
{"material": "amorphous SiO₂/largely crystalline HfO₂ with an oxide layer of 50% Ga and 50% Sr", "family": "dipole layers between amorphous silica and largely crystalline hafnia", "design": {"dopant": "Sr", "codopant": "Ga", "share": 50}, "added_cations_1e14_per_cm2": {"Ga": 3.63, "Sr": 3.63}, "method": "Learned potentials made this structure. NEP89 quenched the two films, and PET-MAD relaxed them, and then, with every mass set to 25 u, melted the middle of the stack at 5000 K, held it at 3200 K for 4.5 ps, cooled it to 1400 K in 9 ps and then to 100 K, and relaxed it. r²SCAN at 500 eV (PAW, Γ point, dipole correction) then relaxed it for up to 12 steps, towards 0.12 eV/Å. Atoms tagged 0 stayed where the potentials put them, and those tagged 2 moved as one body. The undoped stacks' and crystalline oxides' values were calculated beforehand in the DFT code, with the same PAW files. A threshold shift is the vacuum step of a blank, which is the same stack with a layer of HfO₂, less this stack's.", "check_against_measurements": "This method missed its check: for six elements, differences between mean shifts were 0.32 V off, where 0.25 was allowed and predicting no change gives 0.44. That supports a large change's direction, and not its size. The other quantities are unchecked. No measured shift was compared for Ga. Measured with Sr alone, in other stacks: the most negative of five caps of unknown dose (Kirsch et al., Applied Physics Letters, 2008), whose shifts were 0.25 to 0.6 V in size (Sivasubramani et al., VLSI Symposium 2007).", "limits": "There is no silicon channel, gate metal or fixed charge, and the layer was put at the interface by hand. The potentials have no explicit long-range electrostatics. PET-MAD's energies favour large dipoles more than r²SCAN's do, so it probably exaggerates differences between layers. The slab's free faces can set its gap. The melt's height is fixed by an assumed volume for each oxide, which the added thickness mostly repeats.", "note": "This is one small glass. Its step scatters from glass to glass by 0.6 to 1.2 V, depending on the layer, so only the mean of many is a prediction. A state's shares are as the DFT code divides it among the atoms, and another division would give other shares.", "zero_of_the_shifts": "The blank only adds HfO₂ to HfO₂, which should shift nothing, yet its vacuum step lies 0.26 ± 0.05 V from that of the stack with no layer, for an unknown cause. So the zero of these shifts is unsure by about that much, and those from the blank were mostly more negative than the measured ones.", "threshold_shift_of_all_cells_V": {"mean": -0.615, "standard_error": 0.08, "cells": 128, "mean_from_the_stack_with_no_layer": -0.35}, "r2SCAN": {"vacuum_step_hafnia_less_silica_eV": -1.424, "slab_gap_eV": 4.262, "highest_filled_state_shares": {"O": 0.95, "Si": 0.0, "Hf": 0.03, "Ga": 0.01, "Sr": 0.01}, "lowest_empty_state_shares": {"O": 0.39, "Si": 0.0, "Hf": 0.6, "Ga": 0.0, "Sr": 0.0}, "threshold_shift_V": -0.101, "largest_force_left_eV_per_angstrom": 0.096, "dopants": {"Ga": {"effective_coordination_number": 3.81, "oxygen_bond_angstrom": 1.839, "share_of_its_oxygens_on_Si": 0.53, "share_of_its_oxygens_on_Hf": 0.4}, "Sr": {"effective_coordination_number": 5.16, "oxygen_bond_angstrom": 2.543, "share_of_its_oxygens_on_Si": 0.42, "share_of_its_oxygens_on_Hf": 0.63}}, "Si_O_Si_bridges": 43, "oxygens_on_one_Si": 10, "O_O_bonds": 0}, "structure_from_the_learned_potentials": {"cell_angstrom": [10.5, 10.5, 29.0], "elements": "O Si Si O O O Si O O O O Si O Si Si O Si Si O O O Si Si O O O O O O O O O Si O O O Si Si O O O Si O O O O Si O Si O Si O O O O Si O O Si Si O O Si Si O O Si O Si O O O Hf O O Hf O O Hf O O O Hf Hf Hf O O Hf O O Hf O O Hf O O O Hf O O O O O O Hf Hf O O O O O O O O O O O Hf Hf O O O O O O Hf Hf O O Hf O O Hf Hf Hf O O O O Hf O Hf Hf Hf Ga O O O O Sr Ga Ga O Sr Sr O Sr O O O O Ga", "tags": "110111100111101011111011101101111001010000000011000001100111110010010000122122112221122122111222111111122111211212221221112122122211222221111221111111111111111111", "positions_angstrom": [[1.22, 2.335, 9.668], [1.844, 8.047, 9.452], [0.545, 3.571, 8.884], [0.278, 2.937, 11.972], [0.155, 4.779, 9.953], [7.919, 2.896, 12.15], [6.231, 0.842, 14.533], [4.433, 6.752, 5.297], [5.133, 9.379, 5.793], [7.364, 9.453, 9.524], [4.855, 5.507, 9.528], [10.158, 6.224, 10.488], [9.597, 0.98, 13.376], [8.955, 9.348, 6.933], [4.21, 9.217, 11.363], [5.259, 4.156, 5.353], [9.134, 7.406, 13.006], [6.029, 6.831, 12.712], [1.096, 9.851, 14.134], [5.445, 2.726, 11.458], [6.23, 5.197, 12.367], [8.358, 6.497, 8.187], [0.2, 10.214, 12.871], [7.197, 1.323, 15.781], [2.816, 2.249, 11.824], [4.256, 7.725, 7.734], [8.786, 6.567, 9.72], [9.531, 7.059, 14.542], [6.817, 6.023, 8.111], [5.034, 1.9, 14.136], [7.528, 7.476, 12.735], [5.044, 7.833, 11.779], [6.167, 0.077, 9.349], [9.848, 2.943, 7.909], [9.446, 10.3, 8.147], [9.709, 8.918, 12.653], [4.066, 5.213, 5.731], [1.358, 1.972, 11.276], [5.896, 3.523, 7.763], [5.955, 1.586, 5.838], [10.474, 4.151, 5.62], [6.244, 3.152, 6.217], [1.408, 8.662, 7.97], [2.59, 8.597, 5.73], [10.284, 9.016, 6.008], [8.441, 7.936, 7.507], [6.632, 3.776, 11.547], [8.914, 0.583, 10.976], [6.064, 0.06, 6.451], [7.864, 3.404, 6.031], [1.165, 8.214, 6.437], [2.559, 4.74, 5.283], [1.379, 4.453, 7.786], [7.278, 1.311, 9.259], [0.97, 0.376, 11.607], [1.242, 4.994, 6.235], [0.971, 6.608, 6.266], [2.501, 6.581, 9.267], [8.311, 1.329, 12.316], [8.48, 0.181, 9.444], [2.913, 8.869, 10.396], [7.056, 4.221, 10.047], [9.262, 3.897, 6.695], [3.867, 6.323, 8.524], [0.536, 7.601, 10.282], [5.434, 0.229, 7.951], [4.122, 8.143, 6.136], [9.832, 6.262, 12.078], [6.134, 4.733, 8.824], [9.126, 5.378, 7.337], [7.634, 10.082, 6.294], [3.843, 5.244, 7.33], [2.073, 0.059, 19.598], [5.565, 7.677, 21.9], [5.564, 10.401, 21.707], [0.059, 2.366, 18.312], [9.065, 7.677, 21.899], [7.317, 5.191, 23.661], [9.596, 5.269, 15.705], [5.893, 3.205, 17.748], [9.067, 10.4, 21.707], [0.314, 2.75, 23.711], [9.065, 3.898, 23.288], [9.177, 4.955, 19.595], [7.209, 1.764, 17.809], [3.814, 5.192, 23.662], [9.063, 2.426, 21.899], [4.066, 7.393, 18.254], [3.814, 8.0, 23.714], [7.314, 2.749, 23.717], [9.196, 10.124, 19.555], [0.217, 1.102, 20.057], [0.574, 8.537, 16.658], [9.066, 9.147, 23.29], [0.315, 7.999, 23.713], [0.316, 10.442, 23.664], [1.216, 5.368, 15.215], [2.137, 5.214, 19.655], [3.433, 3.294, 16.452], [7.693, 5.49, 16.311], [7.596, 6.145, 19.779], [9.213, 3.846, 14.461], [0.58, 9.162, 19.562], [0.314, 5.192, 23.662], [2.066, 3.897, 23.288], [7.298, 6.901, 17.809], [3.68, 6.503, 20.085], [8.802, 8.485, 18.52], [7.315, 10.44, 23.664], [3.851, 1.105, 20.054], [9.552, 6.016, 17.827], [9.067, 5.151, 21.704], [5.414, 6.189, 17.463], [2.066, 10.4, 21.707], [5.566, 5.151, 21.706], [5.566, 2.426, 21.901], [7.297, 0.611, 19.73], [5.566, 3.898, 23.288], [7.314, 6.562, 22.188], [0.187, 3.595, 16.794], [2.0, 1.377, 18.036], [0.28, 6.34, 20.102], [2.066, 2.426, 21.899], [9.231, 0.75, 17.827], [3.815, 2.75, 23.714], [3.815, 1.311, 22.19], [4.04, 2.46, 18.171], [7.316, 7.999, 23.716], [2.064, 5.151, 21.705], [2.065, 9.147, 23.289], [0.521, 3.845, 19.565], [2.097, 6.524, 18.046], [0.314, 6.561, 22.187], [5.566, 9.148, 23.29], [0.314, 1.311, 22.189], [2.064, 7.678, 21.897], [3.815, 10.441, 23.665], [5.374, 0.727, 17.934], [3.402, 3.781, 19.372], [0.294, 7.598, 18.297], [3.863, 8.228, 16.333], [7.314, 1.312, 22.19], [3.814, 6.562, 22.188], [5.366, 10.087, 19.573], [1.791, 3.74, 15.785], [7.142, 8.28, 16.318], [1.473, 2.347, 14.634], [5.891, 8.329, 18.877], [5.101, 10.315, 10.506], [5.628, 4.544, 15.624], [5.519, 8.265, 15.492], [10.481, 2.831, 13.726], [8.598, 3.161, 18.697], [9.123, 9.564, 15.778], [3.011, 0.5, 15.106], [7.107, 0.595, 13.138], [1.903, 7.58, 14.962], [3.869, 10.207, 12.608], [3.476, 9.234, 19.105], [5.374, 6.865, 14.212], [5.438, 9.997, 14.885], [4.381, 1.563, 12.334]]}, "structure_after_r2SCAN": {"cell_angstrom": [10.5, 10.5, 29.0], "elements": "O Si Si O O O Si O O O O Si O Si Si O Si Si O O O Si Si O O O O O O O O O Si O O O Si Si O O O Si O O O O Si O Si O Si O O O O Si O O Si Si O O Si Si O O Si O Si O O O Hf O O Hf O O Hf O O O Hf Hf Hf O O Hf O O Hf O O Hf O O O Hf O O O O O O Hf Hf O O O O O O O O O O O Hf Hf O O O O O O Hf Hf O O Hf O O Hf Hf Hf O O O O Hf O Hf Hf Hf Ga O O O O Sr Ga Ga O Sr Sr O Sr O O O O Ga", "tags": "110111100111101011111011101101111001010000000011000001100111110010010000122122112221122122111222111111122111211212221221112122122211222221111221111111111111111111", "positions_angstrom": [[1.23, 2.322, 9.635], [1.84, 8.039, 9.439], [0.545, 3.571, 8.884], [0.21, 2.867, 11.911], [0.16, 4.771, 9.953], [7.855, 2.835, 12.128], [6.204, 0.8, 14.441], [4.433, 6.752, 5.297], [5.133, 9.379, 5.793], [7.346, 9.448, 9.503], [4.857, 5.508, 9.527], [10.159, 6.213, 10.478], [9.558, 0.918, 13.332], [8.955, 9.348, 6.933], [4.201, 9.207, 11.327], [5.259, 4.156, 5.353], [9.09, 7.372, 12.954], [5.988, 6.794, 12.642], [1.069, 9.787, 14.033], [5.395, 2.71, 11.356], [6.177, 5.15, 12.332], [8.358, 6.497, 8.187], [0.155, 10.168, 12.794], [7.192, 1.28, 15.662], [2.768, 2.199, 11.816], [4.256, 7.725, 7.734], [8.791, 6.572, 9.715], [9.471, 7.036, 14.489], [6.817, 6.023, 8.111], [5.038, 1.885, 14.037], [7.49, 7.421, 12.665], [5.027, 7.812, 11.704], [6.164, 0.085, 9.344], [9.848, 2.943, 7.909], [9.446, 10.3, 8.147], [9.648, 8.882, 12.585], [4.066, 5.213, 5.731], [1.321, 1.927, 11.234], [5.896, 3.523, 7.763], [5.955, 1.586, 5.838], [10.474, 4.151, 5.62], [6.244, 3.152, 6.217], [1.408, 8.662, 7.97], [2.59, 8.597, 5.73], [10.284, 9.016, 6.008], [8.441, 7.936, 7.507], [6.599, 3.736, 11.506], [8.912, 0.554, 10.944], [6.064, 0.06, 6.451], [7.864, 3.404, 6.031], [1.165, 8.214, 6.437], [2.559, 4.74, 5.283], [1.379, 4.453, 7.786], [7.279, 1.31, 9.248], [0.93, 0.325, 11.529], [1.242, 4.994, 6.235], [0.971, 6.608, 6.266], [2.496, 6.572, 9.255], [8.277, 1.275, 12.274], [8.468, 0.169, 9.424], [2.912, 8.868, 10.358], [7.068, 4.215, 10.033], [9.262, 3.897, 6.695], [3.867, 6.323, 8.524], [0.545, 7.587, 10.288], [5.434, 0.229, 7.951], [4.122, 8.143, 6.136], [9.82, 6.226, 12.06], [6.134, 4.733, 8.824], [9.126, 5.378, 7.337], [7.634, 10.082, 6.294], [3.843, 5.244, 7.33], [2.052, 0.02, 19.451], [5.542, 7.615, 21.753], [5.541, 10.338, 21.56], [0.044, 2.323, 18.172], [9.042, 7.614, 21.752], [7.294, 5.128, 23.514], [9.56, 5.219, 15.606], [5.87, 3.162, 17.604], [9.044, 10.338, 21.56], [0.291, 2.688, 23.564], [9.042, 3.836, 23.141], [9.152, 4.908, 19.456], [7.189, 1.727, 17.685], [3.791, 5.129, 23.514], [9.04, 2.364, 21.752], [4.013, 7.356, 18.114], [3.791, 7.937, 23.566], [7.291, 2.687, 23.57], [9.176, 10.084, 19.41], [0.198, 1.06, 19.912], [0.544, 8.483, 16.527], [9.043, 9.085, 23.143], [0.292, 7.937, 23.566], [0.293, 10.379, 23.517], [1.162, 5.312, 15.025], [2.103, 5.169, 19.509], [3.412, 3.242, 16.299], [7.648, 5.457, 16.186], [7.572, 6.101, 19.645], [9.136, 3.773, 14.401], [0.559, 9.127, 19.406], [0.291, 5.129, 23.514], [2.042, 3.835, 23.141], [7.242, 6.866, 17.679], [3.645, 6.451, 19.938], [8.773, 8.444, 18.386], [7.292, 10.378, 23.517], [3.824, 1.068, 19.904], [9.522, 5.961, 17.693], [9.044, 5.088, 21.557], [5.362, 6.16, 17.31], [2.043, 10.338, 21.56], [5.542, 5.089, 21.558], [5.542, 2.364, 21.754], [7.276, 0.573, 19.601], [5.542, 3.835, 23.141], [7.291, 6.5, 22.041], [0.193, 3.587, 16.685], [1.973, 1.327, 17.875], [0.253, 6.295, 19.958], [2.042, 2.363, 21.752], [9.215, 0.708, 17.688], [3.792, 2.688, 23.567], [3.792, 1.248, 22.042], [4.019, 2.418, 18.018], [7.292, 7.937, 23.568], [2.041, 5.089, 21.558], [2.042, 9.085, 23.142], [0.488, 3.793, 19.432], [2.059, 6.475, 17.902], [0.291, 6.499, 22.04], [5.543, 9.085, 23.143], [0.29, 1.249, 22.041], [2.041, 7.615, 21.75], [3.792, 10.379, 23.518], [5.361, 0.688, 17.796], [3.357, 3.736, 19.199], [0.253, 7.554, 18.163], [3.804, 8.213, 16.213], [7.291, 1.249, 22.043], [3.791, 6.5, 22.04], [5.339, 10.045, 19.427], [1.773, 3.714, 15.644], [7.105, 8.248, 16.198], [1.402, 2.272, 14.565], [5.853, 8.287, 18.737], [5.093, 10.333, 10.501], [5.601, 4.494, 15.47], [5.471, 8.246, 15.398], [10.417, 2.775, 13.668], [8.58, 3.119, 18.552], [9.099, 9.535, 15.657], [2.965, 0.453, 15.027], [7.073, 0.504, 13.052], [1.868, 7.526, 14.827], [3.833, 10.175, 12.572], [3.45, 9.202, 18.954], [5.319, 6.843, 14.128], [5.387, 9.982, 14.816], [4.36, 1.534, 12.258]]}, "run_times": ["melt and quench of 2 cells with the learned potential PET-MAD, 64 runs (162 atoms): 2,303 to 5,479 s each on 4 vCPUs (AMD EPYC, Intel Xeon).", "r²SCAN relaxation, 128 runs (162 atoms): 106 to 926 s each on 16 vCPUs (AMD EPYC, Intel Xeon).", "HSE06 single point, 4 runs (162 atoms): 407 to 569 s each on 16 vCPUs (AMD EPYC)."]}